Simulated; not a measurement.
{"formula": "Rb3(B12H12)I", "space_group": "R-3m", "property": "elastic stiffness", "method": {"name": "r²SCAN, from the stresses under strains of about 1% with the atoms relaxed, at 0 K", "program": "dft", "known_error": "In our tests of r²SCAN on semiconductors and insulators without moments, the bulk modulus was typically 6% from the measured one (167 crystals), and the shear modulus 4%, mostly too high (57)."}, "notes": ["The constants are the independent ones, in Voigt's notation, with x along a and y in the plane of a and b.", "The first three moduli are a polycrystal's, as Hill's means of Reuss's and Voigt's bounds, and they give the sound speeds and the Debye temperature. The hydrostatic bulk modulus is a single crystal's, in the limit of zero pressure. The minimum conductivity is Cahill's estimate of what vibrations alone would carry in the same solid fully disordered, at high temperature, and isn't the crystal's.", "An elastically stable crystal can still have unstable vibrations.", "The values leave out spin–orbit coupling.", "The remaining notes are on the crystal's structure and ground state.", "The gap in r²SCAN is typically 20 to 30% too narrow, by our tests.", "With spin–orbit coupling a gap in r²SCAN is usually too narrow, so it needn't be nearer the real one than the gap without."], "values": {"bulk_modulus_GPa": 14.9, "shear_modulus_GPa": 9.3, "young_modulus_GPa": 23.1, "poisson_ratio": 0.24, "elastically_stable": true, "elastic_constants_GPa": {"C11": 26.0, "C12": 9.5, "C13": 10.2, "C33": 22.2, "C44": 12.9, "C14": 2.0}, "density_g_per_cm3": 2.43, "hydrostatic_bulk_modulus_GPa": 14.9, "bulk_modulus_bounds_GPa": [14.9, 14.9], "shear_modulus_bounds_GPa": [8.8, 9.8], "universal_anisotropy_index": 0.54, "bulk_over_shear_modulus": 1.6, "young_moduli_along_x_y_z_GPa": [19.8, 19.8, 16.3], "linear_compressibilities_along_x_y_z_per_TPa": [20.7, 20.7, 26.0], "longitudinal_sound_speed_km_per_s": 3.35, "transverse_sound_speed_km_per_s": 1.96, "mean_sound_speed_km_per_s": 2.17, "debye_temperature_K": 276, "minimum_lattice_thermal_conductivity_W_per_m_K": 0.74}, "structure": {"cell": {"a": 10.404, "c": 11.502}, "sites": [["Rb", "9d", 0.5, 0, 0.5], ["B", "18h", 0.0568, 0.9432, 0.3832], ["B", "18h", 0.0921, 0.9079, 0.5277], ["H", "18h", 0.0972, 0.9028, 0.3006], ["H", "18h", 0.1574, 0.8426, 0.5482], ["I", "3a", 0, 0, 0]], "relaxed_in": "r²SCAN", "starting_structure": "a calculated one from the Materials Project"}, "ground_state": {"method": "r²SCAN", "program": "dft", "energy_above_hull_meV_per_atom": 2, "magnetic_order": "none"}, "run_times": {"this_property": ["r²SCAN relaxation in a fixed cell for the elastic constants, 5 runs (28 atoms, 54 k-points): from 8 s (1 step) to 16 s (5 steps) on 16 vCPUs (AMD EPYC), summing to 57 s."]}}